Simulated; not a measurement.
{"formula": "Ti2RhPd5", "space_group": "Pbam", "property": "orbital make-up of the electronic states", "method": {"name": "r²SCAN, with Löwdin's projections of the states", "program": "our DFT code", "known_error": "In our tests on 61 crystals, our DFT code and VASP agreed within 0.05 eV on a centre and 1 point on a share nine times in ten, but another choice of orbitals often changes a share by 10 to 60% of itself, and typically moves a centre by 0.1 eV, or by 0.3 for an early metal's d and 0.7 for a metal's p."}, "notes": ["Our DFT code projects the states on free atoms' orbitals, made orthogonal by Löwdin's method, and our own script averages over energy, so counts and shares are approximate.", "A shell's centre is the mean energy of the middle 80% of its filled states, over all its element's atoms, and its marks are the means around their 10% and 90% points. Its count includes its share of the bonds, so a formally empty shell has one too.", "Energies are from the Fermi level, and states are counted down to −12 eV, or −17 for Ti 3d. A shell may have gaps between its marks, so its centre is a mean and needn't be a level. Weight in a distant band can pull a mark far out, and the centre too.", "Densities of states are of both spins, and are converged to about 5%, except beside narrow peaks and in dips. Those at the Fermi level are averaged over about 0.1 eV, so beside a steep edge they take in its tail.", "The rest of the states lies in shells that aren't named, such as most elements' outer s, or in no orbital, as between the atoms. Most metals' empty p shells aren't projected on, so their neighbours' counts and shares take in part of that weight."], "structure": {"cell": {"a": 5.514, "b": 11.024, "c": 3.848}, "sites": [["Ti", "4g", 0.2344, 0.1194, 0], ["Rh", "2b", 0, 0, 0.5], ["Pd", "2d", 0, 0.5, 0.5], ["Pd", "4g", 0.2464, 0.3745, 0], ["Pd", "4h", 0.0087, 0.7494, 0.5]], "relaxed_in": "r²SCAN", "starting_structure": "a calculated one from the Alexandria database"}, "values": {"filled_shells": {"Ti 3d": {"electrons_per_atom": 2.7, "centre_eV": -2.53, "lower_mark_eV": -5.0, "upper_mark_eV": -0.5}, "Rh 4d": {"electrons_per_atom": 8.3, "centre_eV": -2.55, "lower_mark_eV": -4.8, "upper_mark_eV": -0.6}, "Pd 4d": {"electrons_per_atom": 9.2, "centre_eV": -3.24, "lower_mark_eV": -5.0, "upper_mark_eV": -1.2}}, "states_at_the_fermi_level_per_eV_per_atom": 0.45, "mean_states_per_eV_per_atom_in_ranges_from_the_fermi_level": {"−1.5 to 0 eV": 0.94, "−0.3 to 0 eV": 0.68, "0 to 0.3 eV": 0.26, "0 to 1.5 eV": 0.94}, "shares_at_the_fermi_level_percent": {"Pd 4d": 50, "Rh 4d": 23, "Ti 3d": 15, "the rest": 12}, "states_at_the_fermi_level_per_eV_per_atom_of_its_element": {"Ti 3d": 0.27, "Rh 4d": 0.83, "Pd 4d": 0.36}}, "ground_state": {"method": "r²SCAN", "program": "our DFT code", "energy_above_hull_meV_per_atom": 5, "magnetic_order": "none"}, "notes_on_the_results": {"notes": ["Within 1.5 eV of the Fermi level the density of states, per eV and atom and averaged over about 0.1 eV, is highest (2.32) at +1.05 eV. Within 1.5 eV of the Fermi level it is lowest (0.066) at +0.45 eV."]}, "run_times": {"this_property": ["Our DFT code, r²SCAN single point with density of states (16 atoms, 252 k-points, 1,224-point k-mesh for the density of states): 51 s on 16 vCPUs (Intel Xeon)."]}}